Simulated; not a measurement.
{"formula": "Na2MgSiO4", "space_group": "Pc", "property": "Pockels effect", "method": {"name": "r²SCAN perturbation theory for χ⁽²⁾, the Raman tensors, the Born charges and the vibrations at Γ, in a clamped cell at 0 K and at low optical frequency", "program": "The DFT code, with our own scripts for combining those by Veithen, Gonze and Ghosez's formula", "known_error": "In our tests on ten bulk crystals with gaps over 1.5 eV in r²SCAN, a main entry was typically 16% from the measured one and 0.6 to 1.3 times it, but three or four times off against films of AlN and GaN, and other entries were rougher."}, "notes": ["r is in Voigt's notation, with x along a, y along b and z normal to both. Symmetry gives the entries that aren't listed, and all change sign in the inverted crystal.", "Each largest value is over all polarisations of the light and directions of the field. The field's sense, which isn't given, is the one that makes r positive, and its parts' signs follow that.", "A field E changes the refractive index n by −n³rE/2.", "The electrons' and the ions' parts are given for the six largest entries only.", "The remaining notes are on the crystal's structure and ground state.", "The gap in r²SCAN is typically 20 to 30% too narrow, by our tests."], "values": {"largest_r_pm_per_V": 1.23, "largest_n3r_pm_per_V": 4.63, "largest_n3r_over_the_permittivity_along_the_field_pm_per_V": 0.8, "of_the_largest_r": {"light_polarised": "at θ = 87° from z and φ = 180° from x", "field": "along a", "electrons_part_pm_per_V": 0.25, "ions_part_pm_per_V": 0.98, "clamped_permittivity_along_the_field": 5.8, "vibrations_that_give_most": [{"frequency_cm-1": 213, "part_pm_per_V": 0.23, "kinetic_energy": "84% on Na"}, {"frequency_cm-1": 903, "part_pm_per_V": 0.21, "kinetic_energy": "60% on O and 40% on Si"}, {"frequency_cm-1": 394, "part_pm_per_V": 0.2, "kinetic_energy": "52% on Mg and 35% on O"}]}, "r_pm_per_V": {"r11": -1.22, "r31": 0.79, "r53": 0.54, "r62": 0.52, "r21": 0.46, "r23": -0.11, "r51": 0.1, "r42": -0.1, "r33": 0.08, "r13": 0.04}, "electrons_parts_pm_per_V": {"r11": -0.24, "r31": 0.05, "r53": 0.04, "r62": 0.06, "r21": 0.06, "r23": -0.14}, "ions_parts_pm_per_V": {"r11": -0.99, "r31": 0.74, "r53": 0.49, "r62": 0.46, "r21": 0.4, "r23": 0.03}, "refractive_indices_for_light_polarised": {"at θ = 2° from z and φ = 180° from x": 1.547, "at θ = 88° from z and φ = 0° from x": 1.556, "along b": 1.558}}, "measured": ["Measured on Na2MgSiO4 (isometric): refractive index 1.523 (at 589 nm)."], "structure": {"cell": {"a": 5.246, "b": 5.491, "c": 8.725, "beta": 126.8}, "sites": [["Na", "2a", 0, 0.1702, 0], ["Na", "2a", 0.2516, 0.3161, 0.7553], ["Mg", "2a", 0.735, 0.3147, 0.2494], ["Si", "2a", 0.483, 0.1864, 0.502], ["O", "2a", 0.1458, 0.2122, 0.4729], ["O", "2a", 0.4328, 0.2893, 0.3095], ["O", "2a", 0.5873, 0.1016, 0.0321], ["O", "2a", 0.7544, 0.3436, 0.6928]], "relaxed_in": "r²SCAN", "starting_structure": "a measured one from the Crystallography Open Database"}, "ground_state": {"method": "r²SCAN", "program": "dft", "energy_above_hull_meV_per_atom": 0, "magnetic_order": "none"}, "notes_on_the_results": {"notes": ["The electrons' response keeps r²SCAN's own gap, which is about 4.6 eV on its k-mesh, though a mesh can miss the band edges. The cell is clamped, as above its acoustic resonances, so the part that a piezoelectric strain adds is left out.", "The product n³r is largest for about the same light and field as r.", "The ratio of n³r to the clamped permittivity along the field is largest for about the same light and field as r."]}, "run_times": {"this_property": ["r²SCAN DFPT Raman tensors and χ⁽²⁾ with their ground state (16 atoms, 3×3×3 k-mesh, 60-point k-mesh for the density and further k-points of its own for the field's response): 49 s on 16 vCPUs (AMD EPYC).", "r²SCAN DFPT Γ-point phonons, permittivity and Born charges with their ground state (16 atoms, 54 k-points, further k-points of its own for the field's response): 68 s on 4 vCPUs (AMD EPYC 9R45).", "Together these used 18 vCPU-minutes."]}}